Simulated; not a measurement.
{"property": "binding energies and charge levels of a defect pair", "host": "zircon, ZrSiO₄", "formula": "ZrSiO4", "space_group": "I4_1/amd", "defect": "F on a site of O next to F on a site of O", "symbol": "F_O–F_O", "method": "The defects' values and the gaps are calculated by DFT, and not measured. The main ones are the hybrid HSE06's, with PBE0's and r²SCAN's beside them where those were obtained. The program is the DFT code, a plane-wave PAW code, at 420 eV, with one mean-value k-point in each supercell. In every functional the cell is held at r²SCAN's lattice, and the host's sites and the distances between them are r²SCAN's. At each charge r²SCAN relaxed many starts in the small cell (sites, bonds made or broken, spins and random moves), and the best of those in the main cell. HSE06 then relaxed the best few at the charges that might be stable, with further starts where a carrier might settle on one atom. PBE0, whose gap is wider, relaxed HSE06's lowest states again. Charged cells have Kumagai and Oba's correction (Phys. Rev. B 89, 195205), by our own code, with the static permittivity. Band edges are the perfect crystal's in the same functional, a hybrid's from a coarse mesh plus r²SCAN's change to a fine one, and they aren't shifted to the measured gap. A state of the pair counts only if its parts' own sites are within 1.33 times the shortest distance between such sites, or a guest that has left its site is itself that near. A charge that had seemed stable with them further apart had a second search, for nearest pairs alone. Some of the pair's states weren't run in PBE0 or the large cell. A hybrid's band edges have the atoms where its own relaxed perfect supercell has them. As a check of the size, r²SCAN's lowest structures were relaxed again in the large cell. There is no spin–orbit coupling, dispersion term or vibrational energy. Each run's spin is collinear and fixed. Open shells with no net spin were tried only on dangling bonds in a covalent crystal, or where some moments had turned over by themselves. Holes on separate anions were mostly tried only with parallel spins, so their net spin is undecided.", "known_error": "Against 60 measured levels of pairs, most of them in Si and none a deep one in an oxide, this method's HSE06 missed by 0.09 eV on average and by at most 0.42, so close levels or spins may be in the wrong order, and 14 of the 60 came out metastable or at or beyond a band's edge. Against 18 measured binding energies HSE06 missed by 0.21 eV on average and by at most 0.74, nearly always binding too strongly. Other functionals' values weren't checked against measurements. Levels in wide-gap oxides and nitrides are probably less sure, since they move with the share of exact exchange. The large cell moved about 95% of r²SCAN's levels and bindings by 0.09 eV or less, though it tends to move a layered host's further. Searching 61 defects again, with three times the random moves, found a lower state in HSE06 for 5 of them, by 0.2 to 0.5 eV, and at 7 of 183 stable charges.", "definitions": "The two parts are nearest neighbours of their kinds of site, and an interstitial lies beside its partner or on an atom beside it. A binding energy is the separate parts' energy less the pair's, so it's positive where they attract. At a fixed charge the parts share it in the cheapest way that their counted states allow, which may leave a hole (h⁺) or an electron (e⁻) to the crystal. At a given Fermi level each has its own stable charge, and electrons come and go at that level. A neutral defect is the lowest of its neutral state and its charged ones with their carriers given to the crystal, at the band's edge or self-trapped. Each charge has the lowest sites, shape and spin that were found for it, so a level may join states on unlike sites. Levels are thermodynamic. Stable charges, structures and unlabelled values are HSE06's. A level at or just beyond an edge is of a localised state, and may lie inside the real gap, above all where HSE06's is too narrow. Another functional's values are for the same charges, from its own valence band, and may lie outside its own gap. They're left out where no such state was obtained in it, or its lowest isn't counted. A state isn't counted if a carrier has over 30% of its weight spread on the far half of the atoms, so shallow, hydrogen-like levels are missing, and such a donor or acceptor shows as charged across the gap. Nor is one in which the host breaks down at an extreme charge, by joining its anions with more holes than the parts bring or by further atoms leaving their sites, though most that have a milder charge's shape do count, as do most pairs with v_O at +2. Such states weren't searched in full. Where a note says that a state is so much lower as another defect, with its parts further apart or in a distorted cell, that is before any charge correction. A state's energy is its cell's less the perfect cell's, with its electrons exchanged at the valence band's top and no reservoir for its atoms. Its nearest atoms are in Å from its middle. An atom's moment is the spin in its share of the cell, which can be a neighbour's dangling bond's. A small v is a vacancy.", "notes_with_values_in_HSE06_unless_they_name_another_method": ["Some of these results are doubtful; see the notes after them."], "band_gap_eV": {"HSE06": 6.46, "PBE0": 7.24, "r2SCAN": 5.24}, "binding_energies": {"at_fixed_charge": [{"reaction": "F_O(+1) + F_O(+1) → F_O–F_O(+2)", "binding_eV": {"HSE06": -0.25, "PBE0": -0.25, "r2SCAN": -0.25, "r2SCAN_in_the_large_cell": -0.27}}, {"reaction": "F_O(-1) + F_O(+1) → F_O–F_O(0)", "binding_eV": {"HSE06": 0.76, "r2SCAN": 0.76}}, {"reaction": "F_O(-1) + F_O(0) → F_O–F_O(-1)", "binding_eV": {"HSE06": 0.71, "PBE0": 0.71, "r2SCAN": 0.77, "r2SCAN_in_the_large_cell": 0.77}}, {"reaction": "F_O(-1) + F_O(-1) → F_O–F_O(-2)", "binding_eV": {"HSE06": -0.47, "PBE0": -0.47, "r2SCAN": -0.28, "r2SCAN_in_the_large_cell": -0.29}}], "by_fermi_level_in_HSE06": [{"fermi_level": "the valence band's top", "reaction": "F_O(+1) + F_O(+1) → F_O–F_O(+2)", "binding_eV": {"HSE06": -0.25}}, {"fermi_level": "mid-gap", "reaction": "F_O(+1) + F_O(+1) → F_O–F_O(+2)", "binding_eV": {"HSE06": -0.25}}, {"fermi_level": "the host's own trapped electron's", "reaction": "F_O(-1) + F_O(-1) → F_O–F_O(-2)", "binding_eV": {"HSE06": -0.47}}], "between_neutral_defects_in_HSE06": {"binding_eV": {"HSE06": 1.49}, "with_their_carriers_in_the_crystal": []}, "further_apart_in_r2SCAN": {"charge": 2, "about": "Some pairings beyond nearest neighbours, on the nearest pair's kinds of site, each relaxed once at its spin, with no search. A negative energy means that it's bound more strongly.", "pairings": [{"sites_apart_Å": 3.38, "energy_above_the_nearest_pair_eV": {"r2SCAN": -0.04}}, {"sites_apart_Å": 4.06, "energy_above_the_nearest_pair_eV": {"r2SCAN": 0.08}}, {"sites_apart_Å": 4.16, "energy_above_the_nearest_pair_eV": {"r2SCAN": -0.06}}, {"sites_apart_Å": 4.21, "energy_above_the_nearest_pair_eV": {"r2SCAN": 0.15}}, {"sites_apart_Å": 4.55, "energy_above_the_nearest_pair_eV": {"r2SCAN": -0.06}}, {"sites_apart_Å": 4.92, "energy_above_the_nearest_pair_eV": {"r2SCAN": -0.03}}, {"sites_apart_Å": 4.93, "energy_above_the_nearest_pair_eV": {"r2SCAN": -0.03}}]}}, "stable_charges_in_HSE06": [2, 0, -1, -2], "charge_transition_levels": [{"transition": "(+2/0)", "above_valence_band_eV": {"HSE06": 4.92, "r2SCAN": 4.1}, "below_conduction_band_in_HSE06_eV": 1.55}, {"transition": "(0/-1)", "above_valence_band_eV": {"HSE06": 5.84, "r2SCAN": 4.99}, "below_conduction_band_in_HSE06_eV": 0.62}, {"transition": "(-1/-2)", "above_valence_band_eV": {"HSE06": 6.25, "PBE0": 6.64, "r2SCAN": 5.28, "r2SCAN_in_the_large_cell": 5.3}, "below_conduction_band_in_HSE06_eV": 0.22}], "levels_of_metastable_charges_between": [{"transition": "(+2/+1)", "above_valence_band_eV": {"HSE06": 5.25, "r2SCAN": 4.5}, "below_conduction_band_in_HSE06_eV": 1.22}, {"transition": "(+1/0)", "above_valence_band_eV": {"HSE06": 4.59, "r2SCAN": 3.71}, "below_conduction_band_in_HSE06_eV": 1.88}], "parts_alone": {"F_O": {"stable_charges_in_HSE06": [1, -1], "charge_transition_levels": [{"transition": "(+1/-1)", "above_valence_band_eV": {"HSE06": 5.43, "PBE0": 5.82, "r2SCAN": 4.61, "r2SCAN_in_the_large_cell": 4.61}, "below_conduction_band_in_HSE06_eV": 1.04}], "levels_of_metastable_charges_between": [{"transition": "(+1/0)", "above_valence_band_eV": {"HSE06": 5.79, "PBE0": 6.19, "r2SCAN": 4.99, "r2SCAN_in_the_large_cell": 4.99}, "below_conduction_band_in_HSE06_eV": 0.68}, {"transition": "(0/-1)", "above_valence_band_eV": {"HSE06": 5.06, "PBE0": 5.46, "r2SCAN": 4.23, "r2SCAN_in_the_large_cell": 4.23}, "below_conduction_band_in_HSE06_eV": 1.4}]}}, "states": [{"method": "HSE06", "charge": 2, "stable_for_fermi_levels_eV": [0.0, 4.92], "net_spin_μB": 0, "structure": "One F lies on a 3-fold site of O, with 1 Si at 1.67 Å and 2 Zr at 2.33 to 2.55 Å. One F lies on a 3-fold site of O, with 1 Si at 1.67 Å and 2 Zr at 2.33 to 2.55 Å. Those two atoms are 3.20 Å apart.", "energy_eV": {"HSE06": -487.464}, "of_which_Kumagai_Oba_correction_eV": 0.485, "nearest_atoms": ["F -1.05 1.05 0.59", "F 1.05 -1.05 -0.59", "Si 2.41 -1.05 -1.57", "Si -1.04 2.41 1.57", "Zr -1.20 -1.20 0.00", "O 3.46 -1.05 -0.37", "O -1.04 3.45 0.37", "Zr 2.35 -1.05 1.61", "Zr -1.04 2.35 -1.60", "O 0.16 -1.04 1.81", "O -1.04 0.16 -1.81", "O -2.27 2.30 2.58", "O 2.30 -2.27 -2.58", "O 2.30 0.18 -2.58", "O 0.19 2.30 2.57", "O -2.26 -1.06 1.89", "O -1.06 -2.26 -1.90", "O -3.10 2.23 -1.06", "O 2.23 -3.10 1.06", "O 2.23 1.00 1.06", "O 1.01 2.22 -1.06"], "next_state_found": {"method": "HSE06", "higher_by_eV": {"HSE06": 0.05}, "net_spin_μB": 0, "structure": "One F lies on a 3-fold site of O, with 1 Si at 1.68 Å and 2 Zr at 2.37 to 2.58 Å. One F lies on a 3-fold site of O, with 1 Si at 1.68 Å and 2 Zr at 2.37 to 2.58 Å. Those two atoms are 2.69 Å apart."}}, {"method": "HSE06", "charge": 1, "stable_for_fermi_levels_eV": null, "net_spin_μB": 1, "structure": "One F lies on a 3-fold site of O, with 1 Si at 1.65 Å and 2 Zr at 2.33 to 2.51 Å. One F lies on a 3-fold site of O, with 1 Si at 1.65 Å and 2 Zr at 2.33 to 2.51 Å. Those two atoms are 3.33 Å apart. Its largest moments, in μB, are 0.73 on Zr.", "energy_eV": {"HSE06": -482.216}, "of_which_Kumagai_Oba_correction_eV": 0.116}, {"method": "HSE06", "charge": 0, "stable_for_fermi_levels_eV": [4.92, 5.84], "net_spin_μB": 0, "structure": "One Si lies between the sites, with 2 O at 1.61 to 1.63 Å, 1 F at 1.76 Å and 1 Si at 2.32 Å. One F lies on a 3-fold site of O, with 2 Zr at 2.08 to 2.24 Å and 2 O at 2.40 to 2.50 Å. One F lies on a 3-fold site of O, with 1 Si at 1.76 Å and 2 Zr at 2.26 to 2.59 Å. A 4-fold site of Si is empty, 1.08 Å from the Si, 1.75 Å from the F and 1.54 Å from the F.", "energy_eV": {"HSE06": -477.628}, "of_which_Kumagai_Oba_correction_eV": 0, "nearest_atoms": ["Si 0.40 1.07 0.36", "F 0.28 -1.22 -1.22", "F -0.95 0.08 0.90", "O 0.34 1.27 -1.24", "O 1.46 0.10 1.13", "Zr 0.27 -3.27 -1.56", "Zr 0.28 0.07 -3.04", "Zr -3.14 0.08 1.46", "Si 0.27 3.15 1.39", "O 0.26 -2.03 -3.48", "O -1.80 0.06 3.33", "Zr 0.35 0.05 3.14", "O 0.24 2.14 2.76", "O -3.01 1.29 -0.44", "O 1.53 3.57 0.34", "O -3.04 -1.13 -0.44", "O -1.81 0.05 -2.61", "O -0.94 -3.21 0.37", "O 2.37 0.04 -2.62", "O 1.49 -3.21 0.37", "O -0.98 3.57 0.34", "O 0.26 -2.00 2.55"], "next_state_found": {"method": "HSE06", "higher_by_eV": {"HSE06": 0.23}, "net_spin_μB": 0, "structure": "One F lies between the sites, with 1 Si at 1.65 Å and 1 Zr at 2.54 Å. One F lies 0.42 Å from a 3-fold site of O, with 2 Zr at 2.09 to 2.18 Å, 1 F at 2.29 Å, 3 O at 2.34 to 2.59 Å and 1 Si at 2.57 Å. A 3-fold site of O is empty, 1.19 Å from the F and 3.13 Å from the F. Those two atoms are 2.29 Å apart."}}, {"method": "HSE06", "charge": -1, "stable_for_fermi_levels_eV": [5.84, 6.25], "net_spin_μB": 1, "structure": "One Si lies between the sites, with 2 O at 1.64 to 1.65 Å, 1 F at 1.72 Å and 1 Si at 2.37 Å. One F lies 0.55 Å from a 3-fold site of O, with 1 Si at 1.72 Å and 1 Zr at 2.26 Å. One F lies on a 3-fold site of O, with 2 Zr at 2.07 to 2.21 Å, 2 O at 2.38 to 2.52 Å and 1 F at 2.53 Å. A 4-fold site of Si is empty, 1.02 Å from the Si, 1.47 Å from the F and 1.78 Å from the F. Its largest moments, in μB, are 0.61 on Zr.", "energy_eV": {"HSE06": -471.787}, "of_which_Kumagai_Oba_correction_eV": 0.111, "nearest_atoms": ["Si 0.29 1.05 0.50", "F -1.02 -0.05 0.61", "F 0.40 -1.16 -1.16", "O 1.53 0.19 1.15", "O 0.35 1.36 -1.12", "Zr 0.32 -3.20 -1.48", "Zr 0.32 0.16 -2.93", "Zr -3.07 0.15 1.54", "Si 0.28 3.21 1.49", "O 0.30 -1.95 -3.40", "O -3.11 -1.08 -0.38", "O -3.00 1.37 -0.37", "O 0.44 2.29 2.89", "O 2.42 0.14 -2.54", "O 1.53 -3.15 0.45", "O 1.55 3.56 0.44", "O -1.77 0.11 -2.50", "O -1.80 0.15 3.35", "O -0.89 -3.13 0.45", "Zr 0.45 0.17 3.22", "Si -3.00 0.14 -1.45", "O -0.95 3.66 0.43", "O 2.42 -3.17 -1.88"], "next_state_found": {"method": "HSE06", "higher_by_eV": {"HSE06": 0.33}, "net_spin_μB": 1, "structure": "One F lies between the sites, with 1 Si at 1.65 Å and 1 Zr at 2.47 Å. One F lies 0.56 Å from a 3-fold site of O, with 2 Zr at 2.09 to 2.17 Å, 1 F at 2.24 Å, 4 O at 2.33 to 2.68 Å and 1 Si at 2.66 Å. A 3-fold site of O is empty, 1.37 Å from the F and 3.24 Å from the F. Those two atoms are 2.24 Å apart. Of the host's other atoms, these have drawn together: Zr–Si from 3.63 to 2.89 Å. Its largest moments, in μB, are 0.47 on Zr and 0.18 on Zr."}}, {"method": "HSE06", "charge": -2, "stable_for_fermi_levels_eV": [6.25, 6.46], "net_spin_μB": 2, "structure": "One F lies on a 3-fold site of O, with 2 Zr at 2.06 to 2.20 Å, 2 O at 2.36 to 2.54 Å and 1 F at 2.43 Å. One F lies 0.69 Å from a 3-fold site of O, with 1 Si at 1.68 Å and 1 Zr at 2.32 Å. Those two atoms are 2.43 Å apart. Of the host's other atoms, these have drawn together: Si–Si from 3.63 to 2.39 Å. Its largest moments, in μB, are 0.73 on Zr, 0.59 on Zr and 0.10 on F.", "energy_eV": {"HSE06": -465.54}, "of_which_Kumagai_Oba_correction_eV": 0.459, "nearest_atoms": ["F 0.71 -0.52 -0.84", "F -0.71 0.52 0.84", "Si 0.50 1.68 0.85", "Zr 0.56 -2.55 -1.13", "Zr 0.56 0.81 -2.58", "Zr -2.76 0.80 1.90", "O 0.53 -1.30 -3.06", "O 0.61 2.02 -0.77", "O -2.88 -0.45 -0.08", "O 1.77 0.86 1.51", "O -2.75 2.04 -0.07", "O 2.66 0.80 -2.20", "O 1.77 -2.50 0.81", "Si -2.76 0.79 -1.10", "O 2.65 -2.53 -1.53", "O -0.65 -2.49 0.78", "O -1.53 0.75 -2.17", "Zr 0.66 0.83 3.57"], "next_state_found": {"method": "HSE06", "higher_by_eV": {"HSE06": 0.01}, "net_spin_μB": 0, "structure": "One Si lies between the sites, with 2 O at 1.68 to 1.71 Å, 1 F at 1.73 Å and 1 Si at 2.40 Å. One F lies 0.41 Å from a 3-fold site of O, with 2 Zr at 2.05 to 2.19 Å, 1 F at 2.31 Å and 3 O at 2.34 to 2.62 Å. One F lies between the sites, with 1 Si at 1.73 Å and 1 Zr at 2.31 Å. A 4-fold site of Si is empty, 1.01 Å from the Si, 1.89 Å from the F and 1.38 Å from the F. A 3-fold site of O is empty, 1.43 Å from the Si, 3.12 Å from the F and 1.07 Å from the F. The two empty sites are 1.62 Å apart."}}], "search": {"charges_tried": [-6, -5, -4, -3, -2, -1, 0, 1, 2], "r2SCAN_relaxations_in_the_small_cell": 699, "r2SCAN_relaxations_in_the_main_cell": 79, "HSE06_relaxations": 43}, "host_crystal": {"lattice": "relaxed in r²SCAN", "primitive_cell_Å": ["3.3118 3.3118 2.9941", "-3.3118 -3.3118 2.9941", "3.3118 -3.3118 -2.9941"], "atoms_Å": ["Zr 0.0000 -1.6559 0.7485", "Zr 3.3118 -1.6559 2.2456", "Si 3.3118 -1.6559 -0.7485", "Si 0.0000 -1.6559 3.7426", "O 3.3118 -2.8747 -1.8211", "O 0.0000 -0.4371 4.8152", "O 1.2188 -1.6559 2.6700", "O 2.0930 -1.6559 0.3241", "O 0.0000 -3.7489 1.1729", "O 3.3118 0.4371 1.8211", "O -1.2188 -1.6559 2.6700", "O 4.5306 -1.6559 0.3241"], "static_permittivity_in_r2SCAN_xx_yy_zz": [12.6, 12.6, 11.9], "supercells": {"small": {"atoms": 96, "nearest_image_Å": 11.1}, "main": {"atoms": 180, "nearest_image_Å": 13.8, "matrix": [[-3, -2, -2], [2, 0, -1], [0, -1, 2]], "k_point": [0.23, -0.23, -0.25]}, "large": {"atoms": 360, "nearest_image_Å": 16}}}, "notes_on_the_results": {"notes_with_values_in_HSE06_unless_they_name_another_method": ["F_O–F_O(0) was, in r²SCAN, 0.20 eV lower with its parts further apart, which isn't counted.", "F_O–F_O(0) was, in HSE06, 0.22 eV lower with its parts further apart, which isn't counted.", "F_O–F_O(0) has more of the host's atoms off their sites than at +2, so its further carriers may be held by the rearranged host as much as by the defect.", "F_O–F_O(-1) has more of the host's atoms off their sites than at +2, so its further carriers may be held by the rearranged host as much as by the defect.", "F_O–F_O(-2) has another spin within 0.1 eV, so its spin is undecided.", "F_O(-1) has more of the host's atoms off their sites than at +1, so its further carriers may be held by the rearranged host as much as by the defect.", "In HSE06 the host traps an electron by itself, 0.09 eV from the band's edge, so a further one that a defect holds no more than 0.05 eV deeper isn't counted."]}, "run_times": ["search of many r²SCAN relaxations, four at a time, in the small cell, 12 runs (96 atoms): 1,092 to 3,780 s each on 16 vCPUs (AMD EPYC, Intel Xeon).", "r²SCAN relaxation, in the main cell, 88 runs: 53 to 554 s each on 8 vCPUs (AMD EPYC, Intel Xeon).", "HSE06 band edges, in the primitive cell (12 atoms): 13 s on 32 vCPUs (AMD EPYC).", "r²SCAN band edges, in the primitive cell, 2 runs (12 atoms): 6 to 14 s each on 32 vCPUs (AMD EPYC).", "HSE06 relaxation, in the main cell, 35 runs: 6 to 30 s each on one H100.", "r²SCAN relaxation, in the large cell, 6 runs: 5 to 12 s each on one H100.", "PBE0 relaxation, in the main cell, 6 runs: 6 to 10 s each on one H100.", "PBE0 band edges, in the primitive cell (12 atoms): 22 s on 32 vCPUs (AMD EPYC).", "HSE06 relaxation, in the main cell, 9 runs: 236 to 1,442 s each on 16 vCPUs (Intel Xeon).", "HSE06 band edges, in the primitive cell (12 atoms): 63 s on 16 vCPUs (Intel Xeon).", "PBE0 band edges, in the primitive cell (12 atoms): 26 s on 16 vCPUs (Intel Xeon)."]}